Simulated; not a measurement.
{"formula": "SrLaCoO4", "space_group": "Cmcm", "property": "spin–orbit splittings at the band edges", "method": {"name": "r²SCAN with spin–orbit coupling", "program": "dft", "known_error": "In our tests on 11 semiconductors with no atom heavier than tellurium, r²SCAN's split-off energies were typically 5% under the measured ones (in Carrier and Wei, arXiv:cond-mat/0403409), while its gaps are usually too narrow, and its spin splittings have had only one test against measurement (Sakano et al., arXiv:1205.3005)."}, "notes": ["The bands, and so the gap, were made self-consistent with spin–orbit coupling, with no atom moved.", "The crystal has an inversion, which with time reversal keeps every level twofold, so no band's spins are split.", "Coordinates of k are in the reciprocal axes of the conventional cell.", "The remaining notes are on the crystal's structure and ground state.", "In a compound of low-spin Fe, Co or Ni without moments, the gap in r²SCAN+U can be too wide as well as too narrow."], "values": {"r²SCAN_gap_without_the_coupling_eV": 0.3, "r²SCAN_gap_with_the_coupling_eV": 0.29, "valence_top_at": "Γ", "conduction_bottom_at": "zone-boundary point k = (0, 1, 0)", "valence_spin_splitting_meV": 0, "valence_spin_splitting_coefficient_α_eV_Å": 0, "conduction_spin_splitting_meV": 0, "conduction_spin_splitting_coefficient_α_eV_Å": 0}, "structure": {"cell": {"a": 5.366, "b": 12.32, "c": 5.379}, "sites": [["Sr", "4c", 0, 0.1067, 0.25], ["La", "4c", 0, 0.3859, 0.25], ["Co", "4c", 0, 0.7499, 0.25], ["O", "4c", 0, 0.5838, 0.25], ["O", "4c", 0, 0.9069, 0.25], ["O", "8d", 0.25, 0.25, 0]], "relaxed_in": "r²SCAN+U (U = 2.3 eV on Co)", "starting_structure": "a calculated one from the Alexandria database"}, "ground_state": {"method": "r²SCAN+U", "program": "dft", "energy_above_hull_meV_per_atom": 11, "magnetic_order": "none"}, "notes_on_the_results": {"notes": ["Without the coupling, the valence edge at Γ has three levels within 61 meV. With it, the second pair of levels there lies 62 meV lower than the first, and the third 82 meV lower. The closest fit to one threefold level has a split-off energy of 51 meV, with the reverse of the coupling's sign in p orbitals. That doesn't count as a value, since unrelated levels can fit an energy so far under their spread by chance.", "Without the coupling, the conduction edge isn't a threefold level that lies clear of the other bands, so it gets no split-off energy.", "The remaining notes are on the crystal's structure and ground state.", "The crystal's relaxation began in space group Cmc2_1 with 14 atoms in the primitive cell, and ended within 0.03 Å of the higher symmetry of space group Cmcm.", "The crystal lies 11 meV per atom above another structure of this formula, one from our own calculations in space group C2/m."]}, "run_times": {"this_property": ["r²SCAN single point, 2 runs (14 atoms): 10 s (75 k-points) and 17 s (200 k-points) on 4 vCPUs (Intel Xeon).", "r²SCAN single point with band energies (14 atoms, 144 k-points, bands at 133 k-points): 11 s on 16 vCPUs (AMD EPYC).", "r²SCAN single point with band energies (14 atoms, 144 k-points, bands at 8 k-points): 17 s on 4 vCPUs (Intel Xeon).", "r²SCAN+SOC single point with band energies (14 atoms, 96 k-points, with a search for the band edges over many further k-points): 15 s on 16 vCPUs (AMD EPYC).", "Together these used 9.9 vCPU-minutes."]}}